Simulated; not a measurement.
{"formula": "LaI2Br", "space_group": "Cmcm", "property": "Bader charges", "method": {"name": "r²SCAN+rVV10, with Bader's analysis of the density", "program": "our DFT code", "known_error": "In our tests on over 100 crystals, our DFT code's and VASP's mean charges of an element differed by 0.01 e in the median, and by about 0.3 e at most, in perchlorates, where our DFT code's match a calculation with all the electrons."}, "notes": ["A Bader charge is not an oxidation state: in a salt it's usually smaller, and in an alloy it also counts how the atoms share the space.", "Our own script averages the atoms' charges, and gives any maximum of the density on a bond between two like atoms of a non-metal or metalloid to those atoms.", "The values leave out spin–orbit coupling.", "The remaining notes are on the crystal's structure and ground state.", "The gap of a halide in r²SCAN+rVV10 is typically 25 to 35% too narrow, by our tests.", "With spin–orbit coupling a gap in r²SCAN+rVV10 is usually too narrow, so it needn't be nearer the real one than the gap without."], "structure": {"cell": {"a": 4.335, "b": 13.704, "c": 9.965}, "sites": [["La", "4c", 0, 0.2399, 0.25], ["I", "8f", 0, 0.1387, 0.5634], ["Br", "4c", 0, 0.5925, 0.25]], "relaxed_in": "r²SCAN+rVV10", "starting_structure": "a calculated one, made by putting other elements into a structure from the Materials Project or the Crystallography Open Database and relaxing it with the learned potential PET-OMat"}, "values": {"mean_charges_e": {"La": 1.91, "I": -0.62, "Br": -0.67}, "mean_basin_volumes_Å3": {"La": 22.1, "I": 44.1, "Br": 37.5}}, "ground_state": {"method": "r²SCAN+rVV10", "program": "our DFT code", "energy_above_hull_meV_per_atom": 8, "magnetic_order": "none"}, "run_times": {"this_property": ["Our DFT code, r²SCAN+rVV10 single point with Bader charges (8 atoms, 144 k-points): 32 s on 4 vCPUs (Intel Xeon)."]}}